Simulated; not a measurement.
{"formula": "Sc4MgRh2Pd", "space_group": "R-3m", "property": "orbital make-up of the electronic states", "method": {"name": "r²SCAN, with Löwdin's projections of the states", "program": "our DFT code", "known_error": "In our tests on 61 crystals, our DFT code and VASP agreed within 0.05 eV on a centre and 1 point on a share nine times in ten, but another choice of orbitals often changes a share by 10 to 60% of itself, and typically moves a centre by 0.1 eV, or by 0.3 for an early metal's d and 0.7 for a metal's p."}, "notes": ["Our DFT code projects the states on free atoms' orbitals, made orthogonal by Löwdin's method, and our own script averages over energy, so counts and shares are approximate.", "A shell's centre is the mean energy of the middle 80% of its filled states, over all its element's atoms, and its marks are the means around their 10% and 90% points. Its count includes its share of the bonds, so a formally empty shell has one too.", "Energies are from the Fermi level, and states are counted down to −12 eV, or −17 for Sc 3d. A shell may have gaps between its marks, so its centre is a mean and needn't be a level. Weight in a distant band can pull a mark far out, and the centre too.", "Densities of states are of both spins, and are converged to about 5%, except beside narrow peaks and in dips. Those at the Fermi level are averaged over about 0.1 eV, so beside a steep edge they take in its tail.", "The rest of the states lies in shells that aren't named, such as most elements' outer s, or in no orbital, as between the atoms. Most metals' empty p shells aren't projected on, so their neighbours' counts and shares take in part of that weight.", "The d shell of Sc is wide enough to take in part of the neighbours' states, so its weight in the filled states and at the Fermi level can be too high."], "values": {"filled_shells": {"Sc 3d": {"electrons_per_atom": 1.8, "centre_eV": -2.22, "lower_mark_eV": -4.2, "upper_mark_eV": -0.4}, "Rh 4d": {"electrons_per_atom": 8.4, "centre_eV": -2.75, "lower_mark_eV": -3.8, "upper_mark_eV": -1.9}, "Pd 4d": {"electrons_per_atom": 9.3, "centre_eV": -4.0, "lower_mark_eV": -4.5, "upper_mark_eV": -2.6}}, "states_at_the_fermi_level_per_eV_per_atom": 0.62, "mean_states_per_eV_per_atom_in_ranges_from_the_fermi_level": {"−1.5 to 0 eV": 0.44, "−0.3 to 0 eV": 0.48, "0 to 0.3 eV": 0.66, "0 to 1.5 eV": 1.05}, "shares_at_the_fermi_level_percent": {"Sc 3d": 48, "Rh 4d": 17, "Pd 4d": 5, "the rest": 30}, "states_at_the_fermi_level_per_eV_per_atom_of_its_element": {"Sc 3d": 0.59, "Rh 4d": 0.41, "Pd 4d": 0.26}}, "structure": {"cell": {"a": 4.662, "c": 22.959}, "sites": [["Sc", "6c", 0, 0, 0.129], ["Sc", "6c", 0, 0, 0.3797], ["Mg", "3a", 0, 0, 0], ["Rh", "6c", 0, 0, 0.2521], ["Pd", "3b", 0, 0, 0.5]], "relaxed_in": "r²SCAN", "starting_structure": "a calculated one from the Alexandria database"}, "ground_state": {"method": "r²SCAN", "program": "our DFT code", "energy_above_hull_meV_per_atom": 50, "magnetic_order": "none"}, "notes_on_the_results": {"notes": ["Within 1.5 eV of the Fermi level the density of states, per eV and atom and averaged over about 0.1 eV, is highest (1.83) at +1.45 eV. Within 1.5 eV of the Fermi level it is lowest (0.31) at −1.10 eV."]}, "run_times": {"this_property": ["Our DFT code, r²SCAN single point with density of states (8 atoms, 9×9×9 k-mesh, 17×17×17 k-mesh for the density of states): 25 s on 16 vCPUs (AMD EPYC)."]}}